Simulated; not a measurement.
{"material": "amorphous Al₀.₉Sn₀.₁O₁.₅₅ on 4H-SiC", "family": "amorphous insulators on GaN and silicon carbide", "design": {"channel": "4H-SiC", "host": "Al", "guest": "Sn", "share": 0.1, "nitrogen": 0}, "what": "one periodic stack of amorphous Al₀.₉Sn₀.₁O₁.₅₅ and 4H-SiC(0001), with two interfaces", "formula": "Al40Sn4C120H24O80Si120", "method": "Quenched from the melt with the learned potential PET-MAD, and partly relaxed in r²SCAN with the channel's inner planes held. The barriers use this stack's line-up, HSE06 edges for the channel, and dielectric-dependent PBE0 edges for the vibrating glass. The channel is two mirrored halves, whose backs are capped with hydrogen and face each other across a gap.", "check_against_measurements": {"summary": "Barriers for holes were compared with 18 photoemission values from three groups, mostly of simple oxides on GaN. A change of insulator within one group's values was 0.63 eV off, against 1.03 eV for predicting no change, but among the metal oxides alone it was hardly better than predicting no change. Barriers for electrons failed the same check (1.6 eV off, no better than no change), and oxynitrides, the interface's own dipole and the other properties are unchecked.", "properties": {"barrier for holes": {"bar": "missed, with an error in a change of 0.63 eV, where 0.5 was allowed and predicting no change gives 1.03", "least_change_taken_as_resolved": "0.65 eV"}}, "failed": {"barrier for electrons": "an error in a change of 1.63 eV, against a bar of 0.50 and 1.60 for predicting no change"}}, "known_limit": "Against 12 measured cases on GaN and SiC, ten of this method's conduction edges were within about 0.8 eV, as often high as low. MgO's was about 3 eV too low, and that of an oxide of Al and Ti 1.5 eV too high. So a change in the barrier for electrons between insulators was no better than predicting none.", "caveats": ["By our own rule, a cell is partly crystallised if its cations' strongest Bragg peak is over half a perfect crystal's. Glassy ones have 0.15 to 0.4 of it, and some lie between.", "The hybrid's gaps of these glasses can miss those of real films by about 2 eV either way. Silica's is 9.9 eV against a measured 8.9 (Afanas'ev and Stesmans, 2000), and MgO's barriers on GaN are 2.3 eV for holes and 0.1 for electrons, against a measured 1.2 and 2.8 (Supardan and colleagues, 2019)."], "against_photoemission": "This very pair wasn't compared. In the check's Al₂O₃ on 4H-SiC, the insulator's conduction edge over the channel's valence edge is 0.82 eV below one group's measured value, and the barrier for holes is 0.71 eV above one group's measured value. This design may miss by another amount.", "quench_ps": 13.8, "partly_crystallised": false, "strongest_bragg_peak_of_the_cations": 0.305, "barriers_ev": {"electrons": null, "holes": null}, "r2scan_gap_at_one_k_point_ev": 0.05, "largest_force_left_ev_angstrom": 0.089, "structure_from_learned_potential": {"lattice_angstrom": [[9.228, 5.328, 0.0], [-9.228, 5.328, 0.0], [0.0, 0.0, 44.655]], "sites_fractional": [["Si", 0.9981, 0.5038, 0.6146], ["Si", 0.1681, 0.8365, 0.6148], ["Si", 0.0071, 0.0074, 0.6162], ["Si", 0.1651, 0.3358, 0.6141], ["Si", 0.3343, 0.6695, 0.6129], ["Si", 0.3328, 0.1698, 0.613], ["Si", 0.5027, 0.5002, 0.6127], ["Si", 0.6636, 0.8321, 0.6114], ["Si", 0.5025, 0.0039, 0.6137], ["Si", 0.664, 0.3328, 0.6129], ["Si", 0.8375, 0.6704, 0.6118], ["Si", 0.832, 0.1714, 0.6156], ["C", 0.1654, 0.6678, 0.6], ["C", 0.3349, 0.0026, 0.6], ["C", 0.1675, 0.1711, 0.5992], ["C", 0.3347, 0.5013, 0.6001], ["C", 0.4994, 0.8368, 0.5986], ["C", 0.5002, 0.3342, 0.5985], ["C", 0.6685, 0.6674, 0.5983], ["C", 0.8351, 0.0038, 0.6018], ["C", 0.6678, 0.1687, 0.5994], ["C", 0.8326, 0.5006, 0.5994], ["C", 0.0029, 0.8388, 0.5999], ["C", 0.9987, 0.3365, 0.6005], ["Si", 0.166, 0.6666, 0.5577], ["Si", 0.3335, 0.0002, 0.5577], ["Si", 0.1665, 0.1673, 0.5575], ["Si", 0.3333, 0.4997, 0.5576], ["Si", 0.4996, 0.8342, 0.5569], ["Si", 0.4998, 0.3333, 0.5569], ["Si", 0.6669, 0.6665, 0.5566], ["Si", 0.8344, 0.0014, 0.5583], ["Si", 0.667, 0.1668, 0.5573], ["Si", 0.8333, 0.4998, 0.5572], ["Si", 0.0008, 0.835, 0.5577], ["Si", 0.9995, 0.3338, 0.5579], ["C", 0.1667, 0.5, 0.5433], ["C", 0.3333, 0.8333, 0.5433], ["C", 0.1667, 1.0, 0.5433], ["C", 0.3333, 0.3333, 0.5433], ["C", 0.5, 0.6667, 0.5433], ["C", 0.5, 0.1667, 0.5433], ["C", 0.6667, 0.5, 0.5433], ["C", 0.8333, 0.8333, 0.5433], ["C", 0.6667, 1.0, 0.5433], ["C", 0.8333, 0.3333, 0.5433], ["C", 0.0, 0.6667, 0.5433], ["C", 0.0, 0.1667, 0.5433], ["Si", 0.1667, 0.5, 0.5009], ["Si", 0.3333, 0.8333, 0.5009], ["Si", 0.1667, 1.0, 0.5009], ["Si", 0.3333, 0.3333, 0.5009], ["Si", 0.5, 0.6667, 0.5009], ["Si", 0.5, 0.1667, 0.5009], ["Si", 0.6667, 0.5, 0.5009], ["Si", 0.8333, 0.8333, 0.5009], ["Si", 0.6667, 1.0, 0.5009], ["Si", 0.8333, 0.3333, 0.5009], ["Si", 0.0, 0.6667, 0.5009], ["Si", 0.0, 0.1667, 0.5009], ["C", 0.1667, 0.6667, 0.4868], ["C", 0.3333, 0.0, 0.4868], ["C", 0.1667, 0.1667, 0.4868], ["C", 0.3333, 0.5, 0.4868], ["C", 0.5, 0.8333, 0.4868], ["C", 0.5, 0.3333, 0.4868], ["C", 0.6667, 0.6667, 0.4868], ["C", 0.8333, 0.0, 0.4868], ["C", 0.6667, 0.1667, 0.4868], ["C", 0.8333, 0.5, 0.4868], ["C", 0.0, 0.8333, 0.4868], ["C", 0.0, 0.3333, 0.4868], ["Si", 0.1667, 0.6667, 0.4445], ["Si", 0.3333, 0.0, 0.4445], ["Si", 0.1667, 0.1667, 0.4445], ["Si", 0.3333, 0.5, 0.4445], ["Si", 0.5, 0.8333, 0.4445], ["Si", 0.5, 0.3333, 0.4445], ["Si", 0.6667, 0.6667, 0.4445], ["Si", 0.8333, 0.0, 0.4445], ["Si", 0.6667, 0.1667, 0.4445], ["Si", 0.8333, 0.5, 0.4445], ["Si", 0.0, 0.8333, 0.4445], ["Si", 0.0, 0.3333, 0.4445], ["C", 1.0, 0.5, 0.4306], ["C", 0.1667, 0.8333, 0.4306], ["C", 0.0, 0.0, 0.4306], ["C", 0.1667, 0.3333, 0.4306], ["C", 0.3333, 0.6667, 0.4306], ["C", 0.3333, 0.1667, 0.4306], ["C", 0.5, 0.5, 0.4306], ["C", 0.6667, 0.8333, 0.4306], ["C", 0.5, 1.0, 0.4306], ["C", 0.6667, 0.3333, 0.4306], ["C", 0.8333, 0.6667, 0.4306], ["C", 0.8333, 0.1667, 0.4306], ["Si", 1.0, 0.5, 0.3881], ["Si", 0.1667, 0.8333, 0.3881], ["Si", 0.0, 0.0, 0.3881], ["Si", 0.1667, 0.3333, 0.3881], ["Si", 0.3333, 0.6667, 0.3881], ["Si", 0.3333, 0.1667, 0.3881], ["Si", 0.5, 0.5, 0.3881], ["Si", 0.6667, 0.8333, 0.3881], ["Si", 0.5, 1.0, 0.3881], ["Si", 0.6667, 0.3333, 0.3881], ["Si", 0.8333, 0.6667, 0.3881], ["Si", 0.8333, 0.1667, 0.3881], ["C", 0.1667, 0.6667, 0.374], ["C", 0.3333, 0.0, 0.374], ["C", 0.1667, 0.1667, 0.374], ["C", 0.3333, 0.5, 0.374], ["C", 0.5, 0.8333, 0.374], ["C", 0.5, 0.3333, 0.374], ["C", 0.6667, 0.6667, 0.374], ["C", 0.8333, 0.0, 0.374], ["C", 0.6667, 0.1667, 0.374], ["C", 0.8333, 0.5, 0.374], ["C", 0.0, 0.8333, 0.374], ["C", 0.0, 0.3333, 0.374], ["H", 0.1667, 0.6667, 0.3501], ["H", 0.3333, 0.0, 0.3501], ["H", 0.1667, 0.1667, 0.3501], ["H", 0.3333, 0.5, 0.3501], ["H", 0.5, 0.8333, 0.3501], ["H", 0.5, 0.3333, 0.3501], ["H", 0.6667, 0.6667, 0.3501], ["H", 0.8333, 0.0, 0.3501], ["H", 0.6667, 0.1667, 0.3501], ["H", 0.8333, 0.5, 0.3501], ["H", 0.0, 0.8333, 0.3501], ["H", 0.0, 0.3333, 0.3501], ["Si", 0.0061, 0.5035, 0.9993], ["Si", 0.1689, 0.8406, 0.9971], ["Si", 0.0032, 0.0046, 0.0016], ["Si", 0.1695, 0.3347, 0.9993], ["Si", 0.3389, 0.6727, 0.9996], ["Si", 0.3355, 0.1683, 0.9983], ["Si", 0.5055, 0.504, 0.998], ["Si", 0.6737, 0.8328, 0.9987], ["Si", 0.5054, 0.0037, 0.9992], ["Si", 0.6745, 0.3385, 0.9985], ["Si", 0.8344, 0.6674, 0.0002], ["Si", 0.8386, 0.1682, 1.0], ["C", 0.1699, 0.6724, 0.0131], ["C", 0.3369, 0.002, 0.0134], ["C", 0.1717, 0.1706, 0.0151], ["C", 0.3368, 0.5026, 0.0131], ["C", 0.5069, 0.8374, 0.0137], ["C", 0.5049, 0.3355, 0.0123], ["C", 0.6694, 0.667, 0.0149], ["C", 0.835, 0.0022, 0.0146], ["C", 0.6724, 0.1717, 0.0137], ["C", 0.8382, 0.5024, 0.0139], ["C", 0.0014, 0.8349, 0.0138], ["C", 0.0032, 0.336, 0.0142], ["Si", 0.1672, 0.6682, 0.0555], ["Si", 0.3335, 0.9999, 0.0555], ["Si", 0.168, 0.1677, 0.0563], ["Si", 0.3341, 0.5003, 0.0555], ["Si", 0.5014, 0.8341, 0.0557], ["Si", 0.5009, 0.3336, 0.0552], ["Si", 0.6669, 0.6667, 0.0562], ["Si", 0.8331, 0.0001, 0.0563], ["Si", 0.6676, 0.1677, 0.0559], ["Si", 0.8338, 0.5, 0.056], ["Si", 0.0004, 0.8334, 0.0559], ["Si", 0.0005, 0.3337, 0.0561], ["C", 0.1667, 0.5, 0.0704], ["C", 0.3333, 0.8333, 0.0704], ["C", 0.1667, 1.0, 0.0704], ["C", 0.3333, 0.3333, 0.0704], ["C", 0.5, 0.6667, 0.0704], ["C", 0.5, 0.1667, 0.0704], ["C", 0.6667, 0.5, 0.0704], ["C", 0.8333, 0.8333, 0.0704], ["C", 0.6667, 1.0, 0.0704], ["C", 0.8333, 0.3333, 0.0704], ["C", 0.0, 0.6667, 0.0704], ["C", 0.0, 0.1667, 0.0704], ["Si", 0.1667, 0.5, 0.1128], ["Si", 0.3333, 0.8333, 0.1128], ["Si", 0.1667, 1.0, 0.1128], ["Si", 0.3333, 0.3333, 0.1128], ["Si", 0.5, 0.6667, 0.1128], ["Si", 0.5, 0.1667, 0.1128], ["Si", 0.6667, 0.5, 0.1128], ["Si", 0.8333, 0.8333, 0.1128], ["Si", 0.6667, 1.0, 0.1128], ["Si", 0.8333, 0.3333, 0.1128], ["Si", 0.0, 0.6667, 0.1128], ["Si", 0.0, 0.1667, 0.1128], ["C", 0.1667, 0.6667, 0.1269], ["C", 0.3333, 0.0, 0.1269], ["C", 0.1667, 0.1667, 0.1269], ["C", 0.3333, 0.5, 0.1269], ["C", 0.5, 0.8333, 0.1269], ["C", 0.5, 0.3333, 0.1269], ["C", 0.6667, 0.6667, 0.1269], ["C", 0.8333, 0.0, 0.1269], ["C", 0.6667, 0.1667, 0.1269], ["C", 0.8333, 0.5, 0.1269], ["C", 0.0, 0.8333, 0.1269], ["C", 0.0, 0.3333, 0.1269], ["Si", 0.1667, 0.6667, 0.1692], ["Si", 0.3333, 0.0, 0.1692], ["Si", 0.1667, 0.1667, 0.1692], ["Si", 0.3333, 0.5, 0.1692], ["Si", 0.5, 0.8333, 0.1692], ["Si", 0.5, 0.3333, 0.1692], ["Si", 0.6667, 0.6667, 0.1692], ["Si", 0.8333, 0.0, 0.1692], ["Si", 0.6667, 0.1667, 0.1692], ["Si", 0.8333, 0.5, 0.1692], ["Si", 0.0, 0.8333, 0.1692], ["Si", 0.0, 0.3333, 0.1692], ["C", 1.0, 0.5, 0.1831], ["C", 0.1667, 0.8333, 0.1831], ["C", 0.0, 0.0, 0.1831], ["C", 0.1667, 0.3333, 0.1831], ["C", 0.3333, 0.6667, 0.1831], ["C", 0.3333, 0.1667, 0.1831], ["C", 0.5, 0.5, 0.1831], ["C", 0.6667, 0.8333, 0.1831], ["C", 0.5, 1.0, 0.1831], ["C", 0.6667, 0.3333, 0.1831], ["C", 0.8333, 0.6667, 0.1831], ["C", 0.8333, 0.1667, 0.1831], ["Si", 1.0, 0.5, 0.2255], ["Si", 0.1667, 0.8333, 0.2255], ["Si", 0.0, 0.0, 0.2255], ["Si", 0.1667, 0.3333, 0.2255], ["Si", 0.3333, 0.6667, 0.2255], ["Si", 0.3333, 0.1667, 0.2255], ["Si", 0.5, 0.5, 0.2255], ["Si", 0.6667, 0.8333, 0.2255], ["Si", 0.5, 1.0, 0.2255], ["Si", 0.6667, 0.3333, 0.2255], ["Si", 0.8333, 0.6667, 0.2255], ["Si", 0.8333, 0.1667, 0.2255], ["C", 0.1667, 0.6667, 0.2397], ["C", 0.3333, 0.0, 0.2397], ["C", 0.1667, 0.1667, 0.2397], ["C", 0.3333, 0.5, 0.2397], ["C", 0.5, 0.8333, 0.2397], ["C", 0.5, 0.3333, 0.2397], ["C", 0.6667, 0.6667, 0.2397], ["C", 0.8333, 0.0, 0.2397], ["C", 0.6667, 0.1667, 0.2397], ["C", 0.8333, 0.5, 0.2397], ["C", 0.0, 0.8333, 0.2397], ["C", 0.0, 0.3333, 0.2397], ["H", 0.1667, 0.6667, 0.2636], ["H", 0.3333, 0.0, 0.2636], ["H", 0.1667, 0.1667, 0.2636], ["H", 0.3333, 0.5, 0.2636], ["H", 0.5, 0.8333, 0.2636], ["H", 0.5, 0.3333, 0.2636], ["H", 0.6667, 0.6667, 0.2636], ["H", 0.8333, 0.0, 0.2636], ["H", 0.6667, 0.1667, 0.2636], ["H", 0.8333, 0.5, 0.2636], ["H", 0.0, 0.8333, 0.2636], ["H", 0.0, 0.3333, 0.2636], ["Al", 0.3595, 0.9388, 0.8852], ["O", 0.6307, 0.997, 0.7001], ["O", 0.0907, 0.0843, 0.9176], ["O", 0.8845, 0.2122, 0.8504], ["O", 0.3874, 0.1668, 0.754], ["Al", 0.6597, 0.6386, 0.7269], ["O", 0.8925, 0.6361, 0.8424], ["Al", 0.8082, 0.6779, 0.8743], ["O", 0.5795, 0.2925, 0.8044], ["O", 0.0013, 0.6961, 0.7031], ["Al", 0.6958, 0.9057, 0.7234], ["Al", 0.7845, 0.045, 0.8305], ["O", 0.7004, 0.541, 0.6938], ["O", 0.9419, 0.2825, 0.7563], ["Sn", 0.6623, 0.2671, 0.8738], ["O", 0.7379, 0.5985, 0.9116], ["Al", 0.9996, 0.3673, 0.8261], ["O", 0.3376, 0.6739, 0.6489], ["O", 0.2875, 0.2312, 0.806], ["O", 0.8288, 0.3526, 0.697], ["O", 0.0769, 0.0571, 0.7592], ["O", 0.6346, 0.9246, 0.8515], ["O", 0.8329, 0.6644, 0.6488], ["O", 0.9263, 0.0244, 0.8144], ["O", 0.408, 0.6549, 0.8573], ["O", 0.6615, 0.7916, 0.7999], ["O", 0.1253, 0.7104, 0.8121], ["Al", 0.5502, 0.2949, 0.7359], ["Al", 0.0246, 0.1691, 0.9427], ["Al", 0.3564, 0.4266, 0.7228], ["Sn", 0.4803, 0.8204, 0.6763], ["O", 0.1631, 0.8621, 0.9613], ["O", 0.23, 0.3511, 0.7519], ["Al", 0.5425, 0.6756, 0.8296], ["O", 0.5825, 0.7507, 0.7456], ["O", 0.0027, 0.5047, 0.9628], ["Al", 0.117, 0.0222, 0.8823], ["O", 0.0085, 0.0202, 0.9659], ["O", 0.1012, 0.4551, 0.8587], ["Al", 0.4054, 0.1709, 0.7951], ["O", 0.8387, 0.1646, 0.9624], ["Al", 0.869, 0.5515, 0.6798], ["O", 0.1733, 0.8549, 0.7526], ["Al", 0.1904, 0.0196, 0.9408], ["O", 0.9815, 0.5028, 0.6519], ["Al", 0.8179, 0.5194, 0.9371], ["O", 0.6838, 0.0993, 0.8063], ["O", 0.9079, 0.4779, 0.9102], ["Al", 0.5066, 0.98, 0.8242], ["Al", 0.5596, 0.7855, 0.8803], ["O", 0.707, 0.3069, 0.7519], ["Al", 0.9826, 0.7256, 0.7464], ["O", 0.3425, 0.6852, 0.9642], ["Al", 0.1679, 0.8428, 0.6891], ["Sn", 0.0114, 0.345, 0.6801], ["O", 0.1858, 0.0112, 0.7022], ["Al", 0.4775, 0.7212, 0.778], ["O", 0.9462, 0.5587, 0.7601], ["O", 0.3385, 0.3071, 0.6943], ["O", 0.5216, 0.516, 0.9622], ["O", 0.4303, 0.8082, 0.8062], ["Al", 0.2123, 0.0318, 0.7423], ["O", 0.3725, 0.9949, 0.7997], ["O", 0.5445, 0.6962, 0.915], ["O", 0.323, 0.1617, 0.9625], ["Al", 0.902, 0.4003, 0.7388], ["Al", 0.719, 0.2705, 0.791], ["O", 0.8807, 0.4109, 0.8087], ["Al", 0.6545, 0.6628, 0.9408], ["O", 0.1154, 0.1799, 0.864], ["O", 0.3738, 0.587, 0.7068], ["O", 0.6616, 0.1552, 0.9086], ["O", 0.0344, 0.0296, 0.6517], ["O", 0.8344, 0.7545, 0.7399], ["Al", 0.6623, 0.1795, 0.6781], ["O", 0.9785, 0.8351, 0.8798], ["O", 0.6884, 0.819, 0.9632], ["Al", 0.2753, 0.38, 0.7907], ["O", 0.0103, 0.2862, 0.9143], ["Al", 0.2557, 0.639, 0.7229], ["O", 0.5284, 0.4576, 0.7379], ["O", 0.6381, 0.7969, 0.6472], ["O", 0.2639, 0.0105, 0.9033], ["O", 0.8244, 0.1904, 0.6528], ["Al", 0.2686, 0.8089, 0.7861], ["Al", 0.077, 0.7954, 0.8467], ["Al", 0.1707, 0.15, 0.6789], ["O", 0.8331, 0.0122, 0.7474], ["O", 0.2221, 0.581, 0.9105], ["O", 0.5257, 0.4982, 0.6496], ["O", 0.9373, 0.7588, 0.7881], ["Al", 0.0485, 0.464, 0.9272], ["O", 0.0827, 0.4913, 0.7142], ["Al", 0.6784, 0.6629, 0.6668], ["O", 0.6626, 0.6975, 0.8598], ["Al", 0.9368, 0.6031, 0.8035], ["O", 0.4776, 0.0577, 0.8571], ["O", 0.1523, 0.3322, 0.6508], ["Al", 0.025, 0.1869, 0.7446], ["Al", 0.6799, 0.1653, 0.9462], ["O", 0.6747, 0.7662, 0.6972], ["O", 0.15, 0.988, 0.841], ["O", 0.3077, 0.6965, 0.7599], ["Al", 0.0347, 0.278, 0.8764], ["O", 0.522, 0.0097, 0.6507], ["O", 0.3055, 0.7992, 0.7002], ["Al", 0.4902, 0.3237, 0.672], ["O", 0.6463, 0.3183, 0.6496], ["O", 0.5274, 0.0233, 0.9633], ["Al", 0.3914, 0.7068, 0.9279], ["O", 0.0488, 0.1983, 0.7027], ["Sn", 0.8589, 0.8856, 0.7785], ["Al", 0.2398, 0.6263, 0.8712], ["O", 0.541, 0.2264, 0.6987], ["O", 0.2155, 0.7788, 0.8669], ["O", 0.1495, 0.3245, 0.9635], ["O", 0.1106, 0.313, 0.8095], ["O", 0.4436, 0.8478, 0.9009], ["O", 0.6995, 0.3408, 0.9606], ["O", 0.1698, 0.8396, 0.6504], ["Al", 0.1181, 0.1298, 0.8259], ["O", 0.4246, 0.5528, 0.799], ["O", 0.3377, 0.186, 0.6493], ["O", 0.8192, 0.648, 0.9636]]}, "structure_after_r2scan": {"lattice_angstrom": [[9.228, 5.328, 0.0], [-9.228, 5.328, 0.0], [0.0, 0.0, 44.655]], "sites_fractional": [["Si", 0.9954, 0.4999, 0.6146], ["Si", 0.165, 0.8321, 0.6151], ["Si", 0.0038, 0.0036, 0.6161], ["Si", 0.1625, 0.3323, 0.6142], ["Si", 0.3309, 0.6656, 0.613], ["Si", 0.3298, 0.1664, 0.613], ["Si", 0.4978, 0.4961, 0.6126], ["Si", 0.661, 0.8289, 0.6121], ["Si", 0.4996, 0.0016, 0.6132], ["Si", 0.6623, 0.3312, 0.6127], ["Si", 0.8336, 0.6667, 0.6124], ["Si", 0.8289, 0.1669, 0.6152], ["C", 0.163, 0.6646, 0.6002], ["C", 0.3316, 0.9992, 0.6003], ["C", 0.1649, 0.168, 0.5994], ["C", 0.3312, 0.4982, 0.6001], ["C", 0.4972, 0.8341, 0.599], ["C", 0.4976, 0.3313, 0.5986], ["C", 0.6654, 0.6646, 0.5988], ["C", 0.8319, 0.9999, 0.6019], ["C", 0.6654, 0.1666, 0.5994], ["C", 0.8306, 0.4987, 0.5996], ["C", 0.9997, 0.8348, 0.6004], ["C", 0.9962, 0.3331, 0.6007], ["Si", 0.1656, 0.6661, 0.5577], ["Si", 0.3328, 0.9995, 0.5577], ["Si", 0.1662, 0.1669, 0.5575], ["Si", 0.3327, 0.4991, 0.5575], ["Si", 0.4993, 0.8337, 0.557], ["Si", 0.4994, 0.3329, 0.5569], ["Si", 0.6666, 0.6661, 0.5569], ["Si", 0.8337, 0.0004, 0.5582], ["Si", 0.6666, 0.1665, 0.5572], ["Si", 0.8331, 0.4997, 0.5573], ["Si", 0.0003, 0.8341, 0.5579], ["Si", 0.9992, 0.3332, 0.5579], ["C", 0.1667, 0.5, 0.5433], ["C", 0.3333, 0.8333, 0.5433], ["C", 0.1667, 1.0, 0.5433], ["C", 0.3333, 0.3333, 0.5433], ["C", 0.5, 0.6667, 0.5433], ["C", 0.5, 0.1667, 0.5433], ["C", 0.6667, 0.5, 0.5433], ["C", 0.8333, 0.8333, 0.5433], ["C", 0.6667, 1.0, 0.5433], ["C", 0.8333, 0.3333, 0.5433], ["C", 0.0, 0.6667, 0.5433], ["C", 0.0, 0.1667, 0.5433], ["Si", 0.1667, 0.5, 0.5009], ["Si", 0.3333, 0.8333, 0.5009], ["Si", 0.1667, 1.0, 0.5009], ["Si", 0.3333, 0.3333, 0.5009], ["Si", 0.5, 0.6667, 0.5009], ["Si", 0.5, 0.1667, 0.5009], ["Si", 0.6667, 0.5, 0.5009], ["Si", 0.8333, 0.8333, 0.5009], ["Si", 0.6667, 1.0, 0.5009], ["Si", 0.8333, 0.3333, 0.5009], ["Si", 0.0, 0.6667, 0.5009], ["Si", 0.0, 0.1667, 0.5009], ["C", 0.1667, 0.6667, 0.4868], ["C", 0.3333, 0.0, 0.4868], ["C", 0.1667, 0.1667, 0.4868], ["C", 0.3333, 0.5, 0.4868], ["C", 0.5, 0.8333, 0.4868], ["C", 0.5, 0.3333, 0.4868], ["C", 0.6667, 0.6667, 0.4868], ["C", 0.8333, 0.0, 0.4868], ["C", 0.6667, 0.1667, 0.4868], ["C", 0.8333, 0.5, 0.4868], ["C", 0.0, 0.8333, 0.4868], ["C", 0.0, 0.3333, 0.4868], ["Si", 0.1667, 0.6667, 0.4445], ["Si", 0.3333, 0.0, 0.4445], ["Si", 0.1667, 0.1667, 0.4445], ["Si", 0.3333, 0.5, 0.4445], ["Si", 0.5, 0.8333, 0.4445], ["Si", 0.5, 0.3333, 0.4445], ["Si", 0.6667, 0.6667, 0.4445], ["Si", 0.8333, 0.0, 0.4445], ["Si", 0.6667, 0.1667, 0.4445], ["Si", 0.8333, 0.5, 0.4445], ["Si", 0.0, 0.8333, 0.4445], ["Si", 0.0, 0.3333, 0.4445], ["C", 1.0, 0.5, 0.4306], ["C", 0.1667, 0.8333, 0.4306], ["C", 0.0, 0.0, 0.4306], ["C", 0.1667, 0.3333, 0.4306], ["C", 0.3333, 0.6667, 0.4306], ["C", 0.3333, 0.1667, 0.4306], ["C", 0.5, 0.5, 0.4306], ["C", 0.6667, 0.8333, 0.4306], ["C", 0.5, 1.0, 0.4306], ["C", 0.6667, 0.3333, 0.4306], ["C", 0.8333, 0.6667, 0.4306], ["C", 0.8333, 0.1667, 0.4306], ["Si", 1.0, 0.5, 0.3881], ["Si", 0.1667, 0.8333, 0.3881], ["Si", 0.0, 0.0, 0.3881], ["Si", 0.1667, 0.3333, 0.3881], ["Si", 0.3333, 0.6667, 0.3881], ["Si", 0.3333, 0.1667, 0.3881], ["Si", 0.5, 0.5, 0.3881], ["Si", 0.6667, 0.8333, 0.3881], ["Si", 0.5, 1.0, 0.3881], ["Si", 0.6667, 0.3333, 0.3881], ["Si", 0.8333, 0.6667, 0.3881], ["Si", 0.8333, 0.1667, 0.3881], ["C", 0.1667, 0.6667, 0.374], ["C", 0.3333, 0.0, 0.374], ["C", 0.1667, 0.1667, 0.374], ["C", 0.3333, 0.5, 0.374], ["C", 0.5, 0.8333, 0.374], ["C", 0.5, 0.3333, 0.374], ["C", 0.6667, 0.6667, 0.374], ["C", 0.8333, 0.0, 0.374], ["C", 0.6667, 0.1667, 0.374], ["C", 0.8333, 0.5, 0.374], ["C", 0.0, 0.8333, 0.374], ["C", 0.0, 0.3333, 0.374], ["H", 0.1667, 0.6667, 0.3501], ["H", 0.3333, 0.0, 0.3501], ["H", 0.1667, 0.1667, 0.3501], ["H", 0.3333, 0.5, 0.3501], ["H", 0.5, 0.8333, 0.3501], ["H", 0.5, 0.3333, 0.3501], ["H", 0.6667, 0.6667, 0.3501], ["H", 0.8333, 0.0, 0.3501], ["H", 0.6667, 0.1667, 0.3501], ["H", 0.8333, 0.5, 0.3501], ["H", 0.0, 0.8333, 0.3501], ["H", 0.0, 0.3333, 0.3501], ["Si", 0.0048, 0.5018, 0.9989], ["Si", 0.1699, 0.8393, 0.9972], ["Si", 0.9998, 0.004, 0.0003], ["Si", 0.1687, 0.3339, 0.999], ["Si", 0.3388, 0.6704, 0.9991], ["Si", 0.3359, 0.1663, 0.9986], ["Si", 0.5049, 0.5008, 0.9986], ["Si", 0.6728, 0.8298, 0.9981], ["Si", 0.5037, 0.0028, 0.9995], ["Si", 0.6725, 0.336, 0.9989], ["Si", 0.8343, 0.6649, 0.0], ["Si", 0.8342, 0.1666, 0.9993], ["C", 0.1686, 0.6694, 0.0128], ["C", 0.3343, 0.9989, 0.0141], ["C", 0.1692, 0.1675, 0.0144], ["C", 0.3348, 0.4995, 0.0132], ["C", 0.5044, 0.8342, 0.0134], ["C", 0.5023, 0.3313, 0.0131], ["C", 0.668, 0.6632, 0.0151], ["C", 0.8304, 0.999, 0.0145], ["C", 0.6682, 0.1685, 0.0145], ["C", 0.8368, 0.4993, 0.0141], ["C", 0.9997, 0.8335, 0.0131], ["C", 0.001, 0.3332, 0.0137], ["Si", 0.1674, 0.668, 0.0554], ["Si", 0.3338, 0.0002, 0.0559], ["Si", 0.168, 0.1676, 0.0561], ["Si", 0.3341, 0.5002, 0.0556], ["Si", 0.5018, 0.8342, 0.0557], ["Si", 0.5009, 0.3334, 0.0556], ["Si", 0.6672, 0.667, 0.0564], ["Si", 0.8328, 1.0, 0.0562], ["Si", 0.6675, 0.1677, 0.0562], ["Si", 0.8342, 0.5, 0.0561], ["Si", 0.0005, 0.8338, 0.0557], ["Si", 0.0005, 0.3337, 0.0559], ["C", 0.1667, 0.5, 0.0704], ["C", 0.3333, 0.8333, 0.0704], ["C", 0.1667, 1.0, 0.0704], ["C", 0.3333, 0.3333, 0.0704], ["C", 0.5, 0.6667, 0.0704], ["C", 0.5, 0.1667, 0.0704], ["C", 0.6667, 0.5, 0.0704], ["C", 0.8333, 0.8333, 0.0704], ["C", 0.6667, 1.0, 0.0704], ["C", 0.8333, 0.3333, 0.0704], ["C", 0.0, 0.6667, 0.0704], ["C", 0.0, 0.1667, 0.0704], ["Si", 0.1667, 0.5, 0.1128], ["Si", 0.3333, 0.8333, 0.1128], ["Si", 0.1667, 1.0, 0.1128], ["Si", 0.3333, 0.3333, 0.1128], ["Si", 0.5, 0.6667, 0.1128], ["Si", 0.5, 0.1667, 0.1128], ["Si", 0.6667, 0.5, 0.1128], ["Si", 0.8333, 0.8333, 0.1128], ["Si", 0.6667, 1.0, 0.1128], ["Si", 0.8333, 0.3333, 0.1128], ["Si", 0.0, 0.6667, 0.1128], ["Si", 0.0, 0.1667, 0.1128], ["C", 0.1667, 0.6667, 0.1269], ["C", 0.3333, 0.0, 0.1269], ["C", 0.1667, 0.1667, 0.1269], ["C", 0.3333, 0.5, 0.1269], ["C", 0.5, 0.8333, 0.1269], ["C", 0.5, 0.3333, 0.1269], ["C", 0.6667, 0.6667, 0.1269], ["C", 0.8333, 0.0, 0.1269], ["C", 0.6667, 0.1667, 0.1269], ["C", 0.8333, 0.5, 0.1269], ["C", 0.0, 0.8333, 0.1269], ["C", 0.0, 0.3333, 0.1269], ["Si", 0.1667, 0.6667, 0.1692], ["Si", 0.3333, 0.0, 0.1692], ["Si", 0.1667, 0.1667, 0.1692], ["Si", 0.3333, 0.5, 0.1692], ["Si", 0.5, 0.8333, 0.1692], ["Si", 0.5, 0.3333, 0.1692], ["Si", 0.6667, 0.6667, 0.1692], ["Si", 0.8333, 0.0, 0.1692], ["Si", 0.6667, 0.1667, 0.1692], ["Si", 0.8333, 0.5, 0.1692], ["Si", 0.0, 0.8333, 0.1692], ["Si", 0.0, 0.3333, 0.1692], ["C", 1.0, 0.5, 0.1831], ["C", 0.1667, 0.8333, 0.1831], ["C", 0.0, 0.0, 0.1831], ["C", 0.1667, 0.3333, 0.1831], ["C", 0.3333, 0.6667, 0.1831], ["C", 0.3333, 0.1667, 0.1831], ["C", 0.5, 0.5, 0.1831], ["C", 0.6667, 0.8333, 0.1831], ["C", 0.5, 1.0, 0.1831], ["C", 0.6667, 0.3333, 0.1831], ["C", 0.8333, 0.6667, 0.1831], ["C", 0.8333, 0.1667, 0.1831], ["Si", 1.0, 0.5, 0.2255], ["Si", 0.1667, 0.8333, 0.2255], ["Si", 0.0, 0.0, 0.2255], ["Si", 0.1667, 0.3333, 0.2255], ["Si", 0.3333, 0.6667, 0.2255], ["Si", 0.3333, 0.1667, 0.2255], ["Si", 0.5, 0.5, 0.2255], ["Si", 0.6667, 0.8333, 0.2255], ["Si", 0.5, 1.0, 0.2255], ["Si", 0.6667, 0.3333, 0.2255], ["Si", 0.8333, 0.6667, 0.2255], ["Si", 0.8333, 0.1667, 0.2255], ["C", 0.1667, 0.6667, 0.2397], ["C", 0.3333, 0.0, 0.2397], ["C", 0.1667, 0.1667, 0.2397], ["C", 0.3333, 0.5, 0.2397], ["C", 0.5, 0.8333, 0.2397], ["C", 0.5, 0.3333, 0.2397], ["C", 0.6667, 0.6667, 0.2397], ["C", 0.8333, 0.0, 0.2397], ["C", 0.6667, 0.1667, 0.2397], ["C", 0.8333, 0.5, 0.2397], ["C", 0.0, 0.8333, 0.2397], ["C", 0.0, 0.3333, 0.2397], ["H", 0.1667, 0.6667, 0.2636], ["H", 0.3333, 0.0, 0.2636], ["H", 0.1667, 0.1667, 0.2636], ["H", 0.3333, 0.5, 0.2636], ["H", 0.5, 0.8333, 0.2636], ["H", 0.5, 0.3333, 0.2636], ["H", 0.6667, 0.6667, 0.2636], ["H", 0.8333, 0.0, 0.2636], ["H", 0.6667, 0.1667, 0.2636], ["H", 0.8333, 0.5, 0.2636], ["H", 0.0, 0.8333, 0.2636], ["H", 0.0, 0.3333, 0.2636], ["Al", 0.378, 0.9172, 0.8819], ["O", 0.6211, 0.9835, 0.701], ["O", 0.1267, 0.0731, 0.9182], ["O", 0.8775, 0.1959, 0.8521], ["O", 0.3741, 0.1479, 0.7518], ["Al", 0.6379, 0.6166, 0.7273], ["O", 0.8963, 0.6093, 0.8434], ["Al", 0.8124, 0.6523, 0.8745], ["O", 0.5674, 0.1965, 0.8016], ["O", 0.9833, 0.6718, 0.7028], ["Al", 0.6809, 0.8863, 0.724], ["Al", 0.7848, 0.0142, 0.8333], ["O", 0.6768, 0.5171, 0.6934], ["O", 0.9054, 0.2524, 0.7581], ["Sn", 0.6824, 0.2332, 0.87], ["O", 0.7464, 0.5811, 0.9124], ["Al", 0.9936, 0.3486, 0.8266], ["O", 0.3333, 0.6671, 0.6493], ["O", 0.2882, 0.2169, 0.8067], ["O", 0.8198, 0.339, 0.6965], ["O", 0.0638, 0.0352, 0.7595], ["O", 0.6944, 0.9116, 0.8633], ["O", 0.822, 0.6543, 0.6496], ["O", 0.9241, 0.9956, 0.8152], ["O", 0.4162, 0.6404, 0.8562], ["O", 0.6497, 0.7604, 0.8021], ["O", 0.1189, 0.6814, 0.8117], ["Al", 0.5388, 0.2776, 0.734], ["Al", 0.0633, 0.165, 0.9404], ["Al", 0.337, 0.3994, 0.7242], ["Sn", 0.4733, 0.8215, 0.6749], ["O", 0.1717, 0.8585, 0.9613], ["O", 0.2068, 0.3241, 0.753], ["Al", 0.5396, 0.6308, 0.8298], ["O", 0.5704, 0.734, 0.7472], ["O", 0.9987, 0.5015, 0.9621], ["Al", 0.1238, 0.9968, 0.8819], ["O", 0.9907, 0.0204, 0.9653], ["O", 0.105, 0.4339, 0.8585], ["Al", 0.391, 0.1469, 0.7916], ["O", 0.8214, 0.1666, 0.963], ["Al", 0.8494, 0.5309, 0.6783], ["O", 0.1569, 0.8298, 0.7509], ["Al", 0.2353, 0.0125, 0.9377], ["O", 0.9747, 0.4927, 0.6521], ["Al", 0.8257, 0.505, 0.9379], ["O", 0.6996, 0.066, 0.8055], ["O", 0.8971, 0.4363, 0.9113], ["Al", 0.505, 0.0013, 0.8142], ["Al", 0.5694, 0.7564, 0.8809], ["O", 0.6966, 0.296, 0.7505], ["Al", 0.9668, 0.6999, 0.7459], ["O", 0.3426, 0.6755, 0.9637], ["Al", 0.1525, 0.8196, 0.6893], ["Sn", 0.0036, 0.3312, 0.679], ["O", 0.1701, 0.9892, 0.7019], ["Al", 0.4659, 0.7029, 0.7795], ["O", 0.9398, 0.5375, 0.7603], ["O", 0.3273, 0.286, 0.6955], ["O", 0.5206, 0.5039, 0.9631], ["O", 0.434, 0.8185, 0.802], ["Al", 0.1956, 0.0078, 0.7416], ["O", 0.3281, 0.967, 0.7981], ["O", 0.541, 0.6627, 0.9154], ["O", 0.3294, 0.1574, 0.9627], ["Al", 0.8919, 0.3854, 0.7369], ["Al", 0.742, 0.2317, 0.7846], ["O", 0.8707, 0.3836, 0.8085], ["Al", 0.6591, 0.6452, 0.9413], ["O", 0.1082, 0.15, 0.8642], ["O", 0.3614, 0.5594, 0.7088], ["O", 0.6293, 0.1358, 0.9087], ["O", 0.0275, 0.0224, 0.6518], ["O", 0.8132, 0.7216, 0.7416], ["Al", 0.6568, 0.1744, 0.6766], ["O", 0.9829, 0.8103, 0.8811], ["O", 0.6834, 0.8041, 0.9631], ["Al", 0.2594, 0.3559, 0.791], ["O", 0.0169, 0.2615, 0.914], ["Al", 0.2469, 0.6172, 0.723], ["O", 0.5117, 0.4355, 0.7397], ["O", 0.6338, 0.7938, 0.6482], ["O", 0.2857, 0.9909, 0.9007], ["O", 0.8183, 0.1812, 0.6527], ["Al", 0.2542, 0.7853, 0.7846], ["Al", 0.0805, 0.7695, 0.846], ["Al", 0.1633, 0.1332, 0.6788], ["O", 0.8201, 0.9883, 0.7483], ["O", 0.2197, 0.5558, 0.9105], ["O", 0.5142, 0.4903, 0.6497], ["O", 0.9268, 0.7335, 0.7891], ["Al", 0.0468, 0.4365, 0.9281], ["O", 0.0715, 0.4674, 0.7151], ["Al", 0.6657, 0.6519, 0.6669], ["O", 0.6531, 0.6427, 0.8595], ["Al", 0.9307, 0.5772, 0.803], ["O", 0.5001, 0.0316, 0.8537], ["O", 0.1497, 0.327, 0.6511], ["Al", 0.0041, 0.1624, 0.7452], ["Al", 0.6677, 0.1606, 0.9458], ["O", 0.6636, 0.7492, 0.6983], ["O", 0.1513, 0.9639, 0.8416], ["O", 0.2895, 0.6653, 0.7608], ["Al", 0.0359, 0.256, 0.8757], ["O", 0.5189, 0.0086, 0.6508], ["O", 0.2941, 0.779, 0.7008], ["Al", 0.485, 0.3194, 0.672], ["O", 0.6485, 0.3202, 0.6499], ["O", 0.5153, 0.021, 0.9637], ["Al", 0.3909, 0.6805, 0.9275], ["O", 0.0354, 0.1834, 0.7034], ["Sn", 0.8449, 0.858, 0.7792], ["Al", 0.2457, 0.6057, 0.8708], ["O", 0.5312, 0.2115, 0.6974], ["O", 0.2229, 0.7577, 0.8658], ["O", 0.1534, 0.3257, 0.9627], ["O", 0.0959, 0.2832, 0.8101], ["O", 0.4464, 0.8192, 0.9004], ["O", 0.6926, 0.3359, 0.9613], ["O", 0.1659, 0.8295, 0.6508], ["Al", 0.1142, 0.1006, 0.8259], ["O", 0.4088, 0.5287, 0.7997], ["O", 0.3338, 0.18, 0.6494], ["O", 0.8187, 0.6388, 0.9637]]}, "definitions": "The barrier for holes is the channel's valence edge less the insulator's, and that for electrons is the insulator's conduction edge less the channel's. By our own rule, the glass's valence edge passes over one filled level for every 20 anions, which in oxides usually puts it 0.2 to 0.7 eV under the highest, and with nitrogen can put it further. Its conduction edge passes over up to as many empty levels that are spread over fewer than ten atoms.", "notes_on_the_results": {"why_null": "Most of this design's stacks have no gap, so charge can cross their interfaces and pin the line-up. The mean barriers are left null, as are those of each stack with no gap."}, "run_times": ["r²SCAN and HSE06 on the channel's crystal (8 atoms): 8 s on 16 vCPUs (Intel Xeon).", "melt, quench and vibrations of the glass with PET-MAD, 6 runs (125 atoms): 1,728 to 5,541 s each on 4 vCPUs (AMD EPYC, Intel Xeon).", "r²SCAN relaxation of the glass in the DFT code, 6 runs (125 atoms): 141 to 239 s each on 16 vCPUs (AMD EPYC).", "levels of the glass in the DFT code, once with HSE06 and twice with dielectric-dependent PBE0, 6 runs (125 atoms): 172 to 336 s each on 16 vCPUs (AMD EPYC, Intel Xeon).", "melt and quench of the insulator on the channel with PET-MAD, 10 runs (292 atoms): 1,385 to 2,320 s each on 16 vCPUs (AMD EPYC).", "r²SCAN relaxation of the stack in the DFT code, 10 runs (388 atoms): 195 to 873 s each on 16 vCPUs (AMD EPYC, Intel Xeon)."]}